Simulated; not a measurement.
{"formula": "ZnCr2VO6", "space_group": "P1", "property": "refractive index and optical absorption", "method": {"name": "r²SCAN+U by independent particles, moved to HSE06's gap, without excitons, local fields, phonons or spin–orbit coupling", "program": "dft", "known_error": "We have no test on magnets, and in our tests on 54 other crystals with direct gaps over 1.2 eV, it missed the refractive index measured below the gap by 3% on average."}, "notes": ["HSE06 can hold up moments and open a false gap in a compound that is really a metal, as many with one d electron or a mixed valence are.", "The onsets share the error of HSE06's gap. In our tests on 44 magnetic insulators of 3d metals, HSE06 missed the measured gap, mostly an edge of absorption, by 0.7 eV on average, and was usually too wide.", "Coordinates of k are in the reciprocal axes of the conventional cell.", "The remaining notes are on the crystal's structure and ground state.", "In our tests on oxides, the gap in r²SCAN with a U missed measured ones by 0.5 eV on average, and was about as often too wide as too narrow.", "r²SCAN+U can choose the wrong magnetic order, or give one to a crystal that really has none."], "caution": "Some of these results are doubtful; see the notes after them.", "values": {"refractive_index_at_long_wavelengths": 2.3, "electronic_permittivity": 5.28, "refractive_index_at_589_nm": 2.41, "refractive_index_at_589_nm_by_polarisation": {"at 49° from b": 2.35, "at 43° from b": 2.39, "at 18° from a": 2.49}, "birefringence_at_long_wavelengths": 0.119, "birefringence_at_589_nm": 0.143, "abbe_number": null, "onset_of_direct_absorption_at_1_per_μm_eV": 2.64, "onset_above_band_gap_eV": 0.18, "onset_of_direct_absorption_at_10_per_μm_eV": 3.42, "direct_absorption_at_589_nm_per_μm": 0, "efficiency_of_an_ideal_solar_cell_0.5_μm_thick_by_direct_absorption_percent": 8.9}, "structure": {"cell": {"a": 4.979, "b": 5.024, "c": 5.366, "alpha": 90.88, "beta": 117.24, "gamma": 119.24}, "sites": [["Zn", "1a", 0, 0, 0], ["Cr", "1a", 0.4422, 0.2138, 0.6467], ["Cr", "1a", 0.4506, 0.7221, 0.158], ["V", "1a", 0.0416, 0.5201, 0.5526], ["O", "1a", 0.2692, 0.9262, 0.8613], ["O", "1a", 0.274, 0.8085, 0.3874], ["O", "1a", 0.5286, 0.5985, 0.8545], ["O", "1a", 0.5962, 0.4493, 0.3812], ["O", "1a", 0.9495, 0.1252, 0.3627], ["O", "1a", 0.9512, 0.3383, 0.8604]], "relaxed_in": "r²SCAN+U (U = 1 eV on Cr and 1 eV on V)", "starting_structure": "a calculated one from the Alexandria database"}, "ground_state": {"method": "r²SCAN+U", "program": "dft", "energy_above_hull_meV_per_atom": 76, "magnetic_order": "ferromagnetic", "kind_of_order_is_decided_in_this_method": false}, "notes_on_the_results": {"notes": ["Every transition is moved up by 1.55 eV, which makes the least direct gap 2.56 eV, as in HSE06. The band gap in HSE06 is 2.46 eV, and without phonons nothing is absorbed between the two.", "The transition across r²SCAN+U's least direct gap, at a point near k = (0.5, −0.18, 0.08), is forbidden or nearly so: its Kane energy 2|p|²/m is under 0.01 eV. No transition at that point up to 3.0 eV higher has a mean Kane energy of 1 eV.", "Some polarisation reaches 1 per μm at 2.59 eV, and at 2.67 eV all of them do, a spread of 0.09 eV. The first polarisation lies at 43° from b and the last at 24° from b, 62° apart.", "Up to 10 eV, the mean ε₂, smoothed by 0.1 eV, has peaks of 2.9 at 3.7 eV and 7.0 at 8.4 eV.", "The mean index rises by 0.1380 from 656 to 486 nm, for an Abbe number of 10.2, which doesn't count, since the crystal absorbs at or near those wavelengths.", "Sunlight (AM1.5G) offers 6.7 mA/cm² above the band gap of 2.46 eV, of which a film 500 nm thick on a mirror, with no reflection at its front, absorbs 4.5 by direct transitions. With only the radiative loss of a perfect absorber with that gap, a film's efficiency would be 8.9%. That is as uncertain as the absorption near the edge.", "The shift exceeds the gap that it corrects, so the strength of the absorption near the edge is uncertain. Where that absorption is strong, the index is uncertain too, even at long wavelengths. In a magnet one shift for all transitions is crude, and those within an ion's own shell, which colour many such crystals, are missing.", "The remaining notes are on the crystal's structure and ground state.", "The magnetic order is undecided, since the lowest states are too close to rank with confidence.", "The gap depends on the order: in r²SCAN+U and on the same k-points, another state, with opposed spins and no net moment, has a gap that is 0.30 eV wider."]}, "run_times": {"this_property": ["HSE06 single point with band energies (10 atoms, 80 k-points, bands at 7 k-points, spin-polarised): 45 s on 16 vCPUs (AMD EPYC).", "r²SCAN+U single point with independent-particle optics (10 atoms, 448 k-points, 88 bands, k·p interpolation between the k-points, spin-polarised): 1.7 min on 16 vCPUs (AMD EPYC).", "r²SCAN+U single point with independent-particle optics (10 atoms, 448 k-points, 1 k-point for the optics, 28 empty bands, spin-polarised): 1.9 min on 16 vCPUs (AMD EPYC).", "Together these used 69 vCPU-minutes."]}}